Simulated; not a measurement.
{"formula": "Ba2RhN", "space_group": "I-42d", "property": "magnetic moments under pressure", "method": {"name": "r²SCAN+rVV10, from cells of slightly less and more volume with the shape and atoms relaxed, at 0 K", "program": "dft", "known_error": "In our tests of r²SCAN on three strongly magnetic metals, the net moment's fall with pressure was within 12% of the measured one in two of them, but three times too small in YFe₂, and in 29 crystals whose d ln m/d ln V was 1 or more, another meta-GGA found no magnetic order in half, and typically differed by a factor of two in the rest."}, "caution": "Some of these results are doubtful; see the notes after them.", "values": {"log_moment_slope_with_log_volume": null, "hydrostatic_bulk_modulus_GPa": 39.0}, "structure": {"cell": {"a": 11.143, "c": 3.818}, "sites": [["Ba", "8d", 0.4581, 0.25, 0.125], ["Rh", "4a", 0, 0, 0], ["N", "4b", 0, 0, 0.5]], "relaxed_in": "r²SCAN+rVV10", "starting_structure": "a calculated one from the Alexandria database"}, "ground_state": {"method": "r²SCAN+rVV10", "program": "dft", "energy_above_hull_meV_per_atom": 28, "magnetic_order": "ferromagnetic", "kind_of_order_is_decided_in_this_method": false}, "notes_on_the_results": {"notes": ["With 2% less and more volume (steps of 0.02 in ln V), and the shape and atoms relaxed, in the same magnetic order, the pressure changes by +0.81 and −0.75 GPa, which is a bulk modulus of 39.0 GPa. Each 1% of volume changes a by 0.45% and c by 0.10%.", "The integral of the spin density's size, which is 0.13 μB per atom, changes by +3.08% when squeezed and by −6.10% when stretched. Those make no single slope, as where the spin state changes. The squeezed side alone gives a d ln m/d ln V of −1.54 and the stretched side −3.05, and neither counts as a result.", "Its elastic constants didn't settle whether the structure is mechanically stable, and these results are for it with its symmetry kept.", "The remaining notes are on the crystal's structure and ground state.", "Another structure of this formula, one from Alexandria in space group P4/mmm, lies 23 meV per atom below the crystal.", "The magnetic order is undecided, since the lowest states are too close to rank with confidence. DFT often gives a metal weak moments that the real one lacks, so this one's may not be real."]}, "run_times": {"this_property": ["r²SCAN+rVV10 relaxation in a fixed cell, 5 runs (8 atoms, 375 k-points, spin-polarised): from 20 s (1 step) to 49 s (3 steps) on 16 vCPUs (Intel Xeon), summing to 3.1 min."]}}